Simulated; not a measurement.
{"formula": "HfNi5Pt6", "space_group": "Cmmm", "property": "electric field gradients and quadrupole couplings", "method": {"name": "r²SCAN", "program": "our DFT code", "known_error": "These runs use our DFT code's usual PAW data, as the ground state did."}, "notes": ["The gradients are for atoms at rest. Vzz is the tensor's principal value of largest size. A coupling is the size of eQVzz/h, for the isotope's tabulated quadrupole moment Q (Stone, IAEA, INDC(NDS)-0833, 2021). A site's number counts its element's sites in the structure's order.", "Spin–orbit coupling is left out, which can move the gradients at and beside Hf and Pt. In our tests it moved some heavy elements' by next to nothing, and Bi's in Bi₂Se₃ by over half.", "The gradients are those of the magnetic state, whose order, uneven filling of the orbitals or slight distortion can give a site a gradient or an asymmetry that the structure's symmetry forbids. Where it makes a site's atoms differ, the largest is given. An NQR line leaves out the hyperfine field of that order, which would split it.", "The remaining notes are on the crystal's structure and ground state.", "r²SCAN can give a metal moments that are too large, or that the real one lacks, and can choose the wrong order."], "caution": "Some of these results are doubtful; see the notes after them.", "structure": {"cell": {"a": 3.876, "b": 11.583, "c": 7.388}, "sites": [["Hf", "2a", 0, 0, 0], ["Ni", "2d", 0, 0, 0.5], ["Ni", "4i", 0, 0.3282, 0], ["Ni", "4j", 0, 0.3403, 0.5], ["Pt", "4l", 0, 0.5, 0.256], ["Pt", "8n", 0, 0.1696, 0.2576]], "relaxed_in": "r²SCAN", "starting_structure": "a calculated one from the Alexandria database"}, "values": {"sites": {"Hf": {"Vzz_1e21_V_per_m2": -9.6, "asymmetry": 0.57, "isotope": "177Hf", "quadrupole_coupling_size_MHz": 782, "highest_NQR_line_MHz": 162}, "Ni1": {"Vzz_1e21_V_per_m2": -8.15, "asymmetry": 0.76, "isotope": "61Ni", "quadrupole_coupling_size_MHz": 31.9, "highest_NQR_line_MHz": 17.4}, "Ni2": {"Vzz_1e21_V_per_m2": 3.16, "asymmetry": 0.49, "isotope": "61Ni", "quadrupole_coupling_size_MHz": 12.4, "highest_NQR_line_MHz": 6.43}, "Ni3": {"Vzz_1e21_V_per_m2": 2.18, "asymmetry": 0.54, "isotope": "61Ni", "quadrupole_coupling_size_MHz": 8.56, "highest_NQR_line_MHz": 4.48}, "Pt1": {"Vzz_1e21_V_per_m2": 10.2, "asymmetry": 0.14, "Vzz_axis": "along c"}, "Pt2": {"Vzz_1e21_V_per_m2": 9.49, "asymmetry": 0.07, "Vzz_axis": "at 51° to its shortest bond (to Ni)"}}}, "ground_state": {"method": "r²SCAN", "program": "our DFT code", "energy_above_hull_meV_per_atom": 64, "magnetic_order": "ferromagnetic"}, "notes_on_the_results": {"notes": ["By Löwdin's projections in our DFT code, Pt1's d orbitals hold 8.99 electrons, and dxy + dx²−y² − (dxz + dyz)/2 − dz² is −0.04, with z along the axis of Vzz; Pt2's d orbitals hold 9.01 electrons, and dxy + dx²−y² − (dxz + dyz)/2 − dz² is −0.06, with z along the axis of Vzz. These counts move charge from anions to cations, so they compare only between sites with like neighbours, and to about 0.03 electron. A positive imbalance makes Vzz more positive, but uneven p orbitals, which aren't counted, often outweigh it.", "The gradient at Pt1 and Pt2 is what is left of large parts that cancel.", "The gradient at Ni1, Ni2 and Ni3 is less sure than the known error says. In our repeats of gradients over 0.3 × 10²¹ V/m² that passed our other checks, our DFT code's and VASP's sizes differed by over a quarter at 17 of 48 sites of Ni, against 4% of the sites of most other elements.", "At Hf, Ni1, Ni2 and Ni3, a coarser mesh of k-points may change the gradient by up to a quarter, or by 0.04 × 10²¹ V/m² where it is small.", "We haven't compared a gradient at Pt1 and Pt2 with measurement, so the known error doesn't cover it."]}, "run_times": {"this_property": ["Our DFT code, r²SCAN single point with electric field gradients (12 atoms, 1,152 k-points, spin-polarised): 7.1 min on 16 vCPUs (Intel Xeon).", "Our DFT code, r²SCAN single point with electric field gradients on a coarser k-mesh as a check (12 atoms, 540 k-points, spin-polarised): 92 s on 16 vCPUs (Intel Xeon).", "Our DFT code, r²SCAN single point (12 atoms, 600 k-points, spin-polarised): 1.9 min on 16 vCPUs (Intel Xeon).", "Together these used 2.8 vCPU-hours."]}}